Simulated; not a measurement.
{"formula": "YBi2Cu2O4Se2", "space_group": "I4/mmm", "property": "thermal expansion", "method": {"name": "the quasi-harmonic approximation to first order (Grüneisen's relation), by finite displacements in r²SCAN+rVV10", "program": "The DFT code for the forces and stresses, with our own scripts for the phonons and their sums", "known_error": "In our test of r²SCAN on 24 metals, mostly elements, the mean coefficient near 300 K was typically 10% from the measured one, and nine in ten were within 27%, while along an axis r²SCAN and PBEsol differed by up to 7 × 10⁻⁶/K in seven metals, and by 17 in a layered one."}, "notes": ["The phonons are frozen waves at 2 special wavevectors, in supercells of up to 44 atoms, with the crystal pulled and pushed by up to 0.8%.", "The modes and the stiffness are kept as at 0 K, so above 300 K a real crystal's coefficient usually rises further than these do.", "The full quasi-harmonic approximation, which lets the crystal soften as it swells, is no surer than the first order. Here the full approximation takes each frequency as a straight line in the strain. In our test on seven cubic crystals, a fifth to a third of its rise over the first-order value came from that simplification.", "The listed modes are at the volume of 0 K, and their Grüneisen parameters are for pressure from all sides. A single mode's is less sure than a group's, above all at a low frequency.", "In a metal the axes are much less sure than their mean.", "Left out are defects, melting and other changes of phase, and any anharmonicity beyond the modes' shift with strain.", "A mean coefficient is over the directions, and at one temperature unless a range is named. The bulk moduli are Reuss's bound. Those at 0 and 300 K are the static lattice's at those temperatures' volumes, so they have only the softening that comes from swelling. The modes are grouped by frequency, and their Grüneisen parameters are weighted by heat capacity. Those, the thermal pressures and any compliances are at the volume of 0 K with zero-point motion, and the mean coefficient is the thermal pressure over three times the modulus there.", "Wavevectors q are in the reciprocal axes of the conventional cell.", "The vibrations are calculated without spin–orbit coupling, which can shift them with such heavy atoms."], "values": {"mean_linear_expansion_at_300_K_1e-6_per_K": 12.4, "expansion_by_axis_at_300_K_1e-6_per_K": {"a": 12.9, "b": 12.9, "c": 11.4}, "thermal_pressure_by_axis_at_300_K_MPa_per_K": {"a": 3.5, "b": 3.5, "c": 2.0}, "compliances_at_0_K_per_TPa": {"S11 + S12": 4.81, "S13": -2.04, "S33": 12.8}, "mean_linear_expansion_by_temperature_1e-6_per_K": {"100 K": 8.1, "200 K": 11.3, "300 K": 12.4, "400 K": 12.9, "500 K": 13.1, "700 K": 13.3, "1000 K": 13.5, "1300 K": 13.5}, "mean_linear_expansion_from_300_to_1000_K_1e-6_per_K": 13.2, "fully_quasi_harmonic_expansion_at_300_K_1e-6_per_K": 13.2, "mean_gruneisen_parameter_at_300_K": 1.18, "mean_frequency_by_third_of_the_modes_cm-1": {"lowest": 85, "middle": 182, "highest": 413}, "gruneisen_parameter_by_third_of_the_modes": {"lowest": 1.4, "middle": 1.3, "highest": 0.8}, "part_of_mean_expansion_by_third_of_the_modes_1e-6_per_K": {"lowest": 5.3, "middle": 4.7, "highest": 2.4}, "thermal_pressure_at_300_K_MPa_per_K": 2.6, "zero_point_swelling_percent_of_volume": 0.56, "volume_at_300_K_Å3_per_atom": 16.78, "density_at_300_K_g_per_cm3": 7.7, "static_bulk_modulus_GPa": 72, "bulk_modulus_at_0_K_GPa": 70, "bulk_modulus_at_300_K_GPa": 67, "heat_capacity_at_constant_pressure_at_300_K_J_per_K_mol_atoms": 22.5, "specific_heat_at_300_K_J_per_g_K": 0.289, "electrons_part_of_heat_capacity_J_per_K_mol_atoms": 0.2, "calculated_wavevectors": [{"at": "q = (1/4, 0, 1/4)", "percent_of_zone": 50.0, "modes_as_cm-1_and_gruneisen_parameter": [[45, 2.3], [47, 1.9], [53, 2.9], [61, 1.9], [66, 1.3], [68, 1.3], [82, 1.1], [84, 1.7], [93, 1.2], [103, 1.4], [116, 0.8], [120, 1.4], [137, 0.7], [148, 1.9], [160, 1.2], [175, 1.48], [180, 1.16], [182, 1.37], [188, 1.14], [197, 1.25], [211, 1.08], [281, 1.25], [322, 1.23], [325, 1.2], [344, 0.88], [403, 0.56], [407, 0.67], [422, 0.66], [450, 0.86], [454, 0.86], [477, 0.66], [490, 0.63], [526, 0.59]]}, {"at": "q = (1/2, 1/4, 1/4)", "percent_of_zone": 50.0, "modes_as_cm-1_and_gruneisen_parameter": [[68, 1.6], [68, 1.6], [91, 0.8], [92, 0.8], [93, 1.0], [98, 1.1], [103, 1.2], [109, 0.6], [110, 1.1], [111, 1.3], [112, 0.9], [112, 0.9], [160, 1.5], [160, 1.5], [173, 1.53], [173, 1.54], [185, 1.07], [193, 0.83], [200, 1.31], [200, 1.32], [221, 0.93], [258, 1.45], [272, 1.41], [299, 1.14], [311, 1.12], [320, 1.11], [361, 0.84], [406, 0.74], [431, 0.61], [454, 0.73], [526, 0.62], [527, 0.58], [552, 0.56]]}]}, "measured": ["Measured: volume 16.58 Å³/atom (diffraction)."], "structure": {"cell": {"a": 3.85, "c": 24.57}, "sites": [["Y", "2a", 0, 0, 0], ["Bi", "4e", 0, 0, 0.3986], ["Cu", "4d", 0, 0.5, 0.25], ["O", "8g", 0, 0.5, 0.056], ["Se", "4e", 0, 0, 0.1889]], "relaxed_in": "r²SCAN+rVV10", "starting_structure": "a measured one from the Crystallography Open Database"}, "ground_state": {"method": "r²SCAN+rVV10", "program": "dft", "energy_above_hull_meV_per_atom": 0, "magnetic_order": "none"}, "notes_on_the_results": {"notes": ["As a check, a set that samples the zone more coarsely (3 special wavevectors, in supercells of up to 22 atoms) gives a mean coefficient of 13.2 × 10⁻⁶/K and a mean Grüneisen parameter of 1.26, both at 300 K. Along an axis the two sets' coefficients differ by up to 1.9 × 10⁻⁶/K. Both sets were chosen from the lattice alone, since none of the learned potentials could guide the choice.", "In the coarser set of wavevectors, the Grüneisen parameters of the groups of modes differ by up to 0.31, and their mean frequencies by up to 4%.", "No mode at these wavevectors has a negative Grüneisen parameter.", "In DFT the crystal has no imaginary mode at the wavevectors that were calculated for these numbers, at the volume that it has at rest. The electrons are smeared by 0.25 eV, which can hide an instability that comes from states near the Fermi level. But in the learned potentials PET-OMAD, PET-MAD and PET-OMat, which relax the structure in place of DFT, the crystal has imaginary modes of 23i, 26i and 26i cm⁻¹ at rest or under a slight strain. None of the distortions that DFT tried, which a separate search in learned potentials chose and which were frozen in with nothing relaxed, lowers its energy by as much as 0.3 meV per atom. If it has a very soft mode after all, so few wavevectors miss what that adds.", "A separate calculation of its harmonic spectrum, by frozen waves, found no imaginary mode at its own wavevectors.", "The remaining notes are on the crystal's structure and ground state.", "The ground state's Fermi level lies about 0.3 eV below a gap of about 0.6 eV, with 1 hole between them for every 11 atoms."]}, "run_times": {"this_property": ["The learned potential PET-OMAD, relaxation, and quasi-harmonic phonons in supercells (11-atom unit cell): 56 s on 4 vCPUs (Intel Xeon).", "The learned potential PET-MAD, relaxation, and quasi-harmonic phonons in supercells (11-atom unit cell): 83 s on 4 vCPUs (Intel Xeon).", "The learned potential PET-OMat, relaxation, and quasi-harmonic phonons in supercells (11-atom unit cell): 53 s on 4 vCPUs (Intel Xeon).", "The learned potential PET-MAD, search for soft phonons and shears in small supercells, with nothing relaxed (11-atom unit cell, 4 irreducible q-points): 32 s on 4 vCPUs (Intel Xeon).", "The learned potential PET-OMat, search for soft phonons and shears in small supercells, with nothing relaxed (11-atom unit cell, 4 irreducible q-points): 21 s on 4 vCPUs (Intel Xeon).", "r²SCAN+rVV10 single point, 206 runs: from 13 s (11 atoms, 484 k-points) to 6.0 min (44 atoms, 48 k-points) on 16 vCPUs, summing to 5.1 h.", "r²SCAN+rVV10 single point, 16 runs (11 atoms, 324 k-points): 12 to 42 s each on 4 vCPUs, summing to 5.5 min.", "Together these used 82 vCPU-hours."]}}